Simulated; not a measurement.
{"formula": "Ba5Os3O15Cl", "space_group": "P6_3cm", "property": "band gap and magnetic moments under pressure", "method": {"name": "r²SCAN, from cells of slightly less and more volume with the shape and atoms relaxed, at 0 K", "program": "dft", "known_error": "In our tests of r²SCAN on nine mostly stiff crystals without moments, the gap's dE/d ln V was on average 1.0 eV from the measured one and its dE/dP 7 meV per GPa, though a soft crystal's error per GPa can be many times that, and those tests say nothing of a magnet's slopes."}, "notes": ["The slopes leave out spin–orbit coupling, which can change them.", "The remaining notes are on the crystal's structure and ground state.", "With spin–orbit coupling a gap in r²SCAN is usually too narrow, so it needn't be nearer the real one than the gap without.", "The magnetic orders were compared without spin–orbit coupling, which is strong on Os, and can change which is lowest.", "r²SCAN can choose the wrong magnetic order, or give one to a crystal that really has none."], "caution": "Some of these results are doubtful; see the notes after them.", "structure": {"cell": {"a": 10.954, "c": 7.853}, "sites": [["Ba", "4b", "1/3", "2/3", 0], ["Ba", "6c", 0.2639, 0, 0.2337], ["Os", "6c", 0.3886, 0, 0.7866], ["Cl", "2a", 0, 0, 0.4538], ["O", "6c", 0.2947, 0, 0.6109], ["O", "12d", 0.13, 0.5527, 0.2555], ["O", "12d", 0.1312, 0.3889, 0.9332]], "relaxed_in": "r²SCAN", "starting_structure": "a calculated one from the Materials Project"}, "values": {"gap_slope_with_pressure_meV_per_GPa": -4.3, "gap_slope_with_log_volume_eV": 0.24, "least_direct_gap_slope_with_log_volume_eV": 1.01, "log_moment_slope_with_log_volume": 0.05, "hydrostatic_bulk_modulus_GPa": 55.6}, "ground_state": {"method": "r²SCAN", "program": "dft", "energy_above_hull_meV_per_atom": 0, "band_gap_eV": 1.08, "band_gap_with_spin_orbit_eV": 0.97, "magnetic_order": "ferromagnetic", "kind_of_order_is_decided_in_this_method": false}, "notes_on_the_results": {"notes": ["With 2% less and more volume (steps of 0.02 in ln V), and the shape and atoms relaxed, in the same magnetic order, the pressure changes by +1.19 and −1.03 GPa, which is a bulk modulus of 55.6 GPa. Each 1% of volume changes a by 0.32% and c by 0.37%.", "The r²SCAN gap changes by −5 meV when squeezed and by +5 meV when stretched, so dE/d ln V is 0.24 eV and dE/dP is −4.3 meV per GPa.", "The least direct gap changes by −20 meV when squeezed and by +20 meV when stretched, so its dE/d ln V is 1.01 eV and its dE/dP is −18.2 meV per GPa.", "The integral of the spin density's size, which is 0.14 μB per atom, changes by −0.10% when squeezed and by +0.10% when stretched, so d ln m/d ln V is 0.05. The net moment doesn't change.", "A slope of under 1 eV in the volume is within the method's error, so even its sign is unsure.", "The remaining notes are on the crystal's structure and ground state.", "The magnetic order is undecided, since the lowest states are too close to rank with confidence.", "The ground state's band edges weren't searched for again with spin–orbit coupling, so its gap with that may be too wide.", "Without a U, the gap in r²SCAN of a compound with moments on an open d shell can be several times too narrow."]}, "run_times": {"this_property": ["r²SCAN relaxation in a fixed cell, 7 runs (48 atoms, 80 k-points, spin-polarised): from 96 s (4 steps) to 3.6 min (7 steps) on 16 vCPUs, summing to 15 min.", "r²SCAN single point with band energies, 3 runs (48 atoms, 80 k-points, bands at 20 k-points, spin-polarised): 77 to 91 s each on 16 vCPUs (AMD EPYC), summing to 4.2 min.", "Together these used 5.1 vCPU-hours."]}}